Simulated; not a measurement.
{"formula": "Hf2CuZn", "space_group": "Fm-3m", "property": "relaxed structure and formation energy", "method": {"name": "r²SCAN", "program": "dft", "known_error": "On alloys and other crystals with few anions or none in our tests, it missed measured formation enthalpies by 0.05 eV per atom and volumes by 1.5% on average. Its competing phases and elements may have used any of our builds. Put on one zero, their energies agreed within 0.13 meV per atom in nine of ten, but about one magnetic run in fifty ended in another state."}, "notes": ["A learned potential took the relaxation's first steps, and DFT finished it. No distortion of lower symmetry was looked for, except any that an order of spins or orbitals brings, so the crystal may be unstable against one.", "The values with spin–orbit coupling rest on a further run, with no atom moved and the spins started along c. All the others leave it out.", "The hull is built from a list of measured and predicted phases of these elements, in the same method. Most of those were relaxed by a learned potential and then loosely by DFT, which in a few left the potential's cell as it was.", "In our tests the cohesive energies of 22 transition metals missed by 0.4 eV per atom on average, and a compound carries its elements' errors in proportion.", "The states at the Fermi level are averaged over about 0.1 eV.", "The formation energy is relative to hcp Hf, fcc Cu and hcp Zn.", "Our list of phases has no other structure of this formula, so none was compared."], "caution": "Some of these results are doubtful; see the notes after them.", "structure": {"cell": {"a": 6.516}, "sites": [["Hf", "8c", 0.25, 0.25, 0.25], ["Cu", "4a", 0, 0, 0], ["Zn", "4b", 0.5, 0.5, 0.5]], "relaxed_in": "r²SCAN", "before_relaxation": {"source": "a calculated one from the Alexandria database", "space_group": "Fm-3m", "cell": {"a": 6.55}, "sites": [["Hf", "8c", 0.25, 0.25, 0.25], ["Cu", "4a", 0, 0, 0], ["Zn", "4b", 0.5, 0.5, 0.5]]}}, "values": {"formation_energy_eV_per_atom": -0.142, "energy_above_hull_meV_per_atom": 75, "cohesive_energy_eV_per_atom": 4.66, "band_gap_eV": 0.0, "states_at_fermi_level_per_eV_per_atom": 0.78, "unenhanced_sommerfeld_coefficient_mJ_per_K2_per_mol_of_atoms": 1.84, "density_g_per_cm3": 11.67, "volume_Å3_per_atom": 17.29, "magnetic_order": "ferromagnetic", "kind_of_order_is_decided_in_this_method": true, "net_moment_μB_per_formula_unit": 0.96, "formation_energy_with_spin_orbit_eV_per_atom": -0.144, "band_gap_with_spin_orbit_eV": 0.0, "states_at_fermi_level_with_spin_orbit_per_eV_per_atom": 0.71, "dimensions_of_bonding": 3, "is_polar": false, "nearest_neighbours_Å": {"Hf–Cu": 2.82, "Hf–Zn": 2.82}, "neighbours": {"Hf": "4 Cu at 2.82 Å, 4 Zn at 2.82 Å and 6 Hf at 3.26 Å", "Cu": "8 Hf at 2.82 Å and 6 Zn at 3.26 Å", "Zn": "8 Hf at 2.82 Å and 6 Cu at 3.26 Å"}, "lowest_mixture_of_other_formulas": [{"formula": "HfCuZn", "space_group": "P-62m", "share_of_atoms": 0.5, "formation_energy_eV_per_atom": -0.256, "structure_is_from": "Alexandria"}, {"formula": "Hf2Cu", "space_group": "I4/mmm", "share_of_atoms": 0.25, "formation_energy_eV_per_atom": -0.153, "structure_is_from": "the Materials Project"}, {"formula": "Hf2Zn", "space_group": "I4/mmm", "share_of_atoms": 0.25, "formation_energy_eV_per_atom": -0.202, "structure_is_from": "the Materials Project"}], "energy_above_that_mixture_meV_per_atom": 75}, "notes_on_the_results": {"notes": ["DFT often gives a metal weak moments that the real one lacks, so this one's may not be real."]}, "run_times": {"relaxation_and_ground_state": ["The learned potential PET-MAD, first guess at the structure, which DFT may not use (4 atoms): 13 s on 4 vCPUs (AMD EPYC).", "r²SCAN single point, 9 runs: from 5 s (4 atoms, 9×9×9 k-mesh, light settings) to 34 s (8 atoms, 432 k-points, spin-polarised, light settings) on 4 vCPUs (AMD EPYC), summing to 2.6 min.", "r²SCAN single point, 2 runs (spin-polarised): 22 s (8 atoms, 1,728 k-points) and 28 s (16 atoms, 216 k-points, light settings) on 16 vCPUs (AMD EPYC).", "r²SCAN relaxation (4 atoms, 8×8×8 k-mesh, spin-polarised, 5 steps): 12 s on 4 vCPUs (AMD EPYC).", "r²SCAN relaxation, 2 runs (4 atoms, spin-polarised, 4 steps): 11 s (3,456 k-points) and 13 s (15×15×15 k-mesh) on 16 vCPUs (AMD EPYC).", "r²SCAN single point with band energies (4 atoms, 3,456 k-points, bands at 108 k-points, spin-polarised): 25 s on 4 vCPUs (AMD EPYC).", "r²SCAN single point with density of states (4 atoms, 2,000 k-points, spin-polarised): 16 s on 4 vCPUs (AMD EPYC).", "r²SCAN+SOC single point with density of states (4 atoms, 2,000 k-points): 40 s on 16 vCPUs (AMD EPYC).", "Together these used 45 vCPU-minutes."]}}